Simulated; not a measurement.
{"formula": "ZnTiAs2O6", "space_group": "Cm", "property": "Bader charges", "method": {"name": "r²SCAN, with Bader's analysis of the density", "program": "our DFT code", "known_error": "In our tests on over 100 crystals, our DFT code's and VASP's mean charges of an element differed by 0.01 e in the median, and by about 0.3 e at most, in perchlorates, where our DFT code's match a calculation with all the electrons."}, "notes": ["Sites are numbered by element in the order of the structure's list, and are given only where an element's atoms differ by 0.05 e or more.", "A Bader charge is not an oxidation state: in a salt it's usually smaller, and in an alloy it also counts how the atoms share the space.", "Our own script averages the atoms' charges, and gives any maximum of the density on a bond between two like atoms of a non-metal or metalloid to those atoms.", "The remaining notes are on the crystal's structure and ground state.", "In a wide-gap oxide of Ti, V, Nb, Ta, Mo or W, the gap in r²SCAN is typically 0 to 15% below the measured edge of absorption, by our tests."], "values": {"mean_charges_e": {"Zn": 1.39, "Ti": 2.33, "As": 1.81, "O": -1.22}, "charges_of_unlike_sites_e": {"As1": 1.84, "As2": 1.78, "O1": -1.23, "O2": -1.24, "O3": -1.18, "O4": -1.26}, "mean_basin_volumes_Å3": {"Zn": 10.6, "Ti": 7.3, "As": 16.4, "O": 14.3}}, "structure": {"cell": {"a": 9.525, "b": 5.705, "c": 6.402, "beta": 128.25}, "sites": [["Zn", "2a", 0, 0, 0], ["Ti", "2a", 0.4969, 0, 0.5647], ["As", "2a", 0.1756, 0, 0.5988], ["As", "2a", 0.6842, 0, 0.0921], ["O", "2a", 0.2411, 0, 0.385], ["O", "2a", 0.7604, 0, 0.8926], ["O", "4b", 0.0221, 0.2413, 0.4169], ["O", "4b", 0.0245, 0.2829, 0.8618]], "relaxed_in": "r²SCAN", "starting_structure": "a calculated one from the Alexandria database"}, "ground_state": {"method": "r²SCAN", "program": "our DFT code", "energy_above_hull_meV_per_atom": 76, "magnetic_order": "none"}, "notes_on_the_results": {"notes": ["The remaining notes are on the crystal's structure and ground state.", "The crystal's relaxation began in space group P1 with 10 atoms in the primitive cell, and ended within 0.03 Å of the higher symmetry of space group Cm."]}, "run_times": {"this_property": ["Our DFT code, r²SCAN single point with Bader charges (10 atoms, 7×7×7 k-mesh): 17 s on 16 vCPUs (AMD EPYC)."]}}